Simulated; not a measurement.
{"formula": "MnPd5Sb", "space_group": "P4/mmm", "property": "optical response and colour of a metal", "method": {"name": "r²SCAN", "program": "dft", "known_error": "In our tests on 21 metals, its reflectance near 633 nm missed the measured one by 4 percentage points in the median, but by 19 to 28 in copper, TiN and AuAl₂, and in an earlier test by 38 in VN."}, "notes": ["The spectrum is that of independent particles, without local fields or spin–orbit coupling. The free electrons' damping isn't calculated, but taken as 0.1 eV. The transitions between bands are smeared by 0.1 eV, and their lifetimes, which would smooth peaks and dips, are left out.", "A reflectance is a flat surface's at normal incidence, and the colour is that of its mirror reflection in daylight. They and ε are means over polarisations. The film is free-standing and has that mean ε, and the sunlight is AM1.5G. The sphere is far smaller than the wavelength, and a value for a range is a mean over photon energy.", "These are the figures of the magnetic order that is given, and can change much with that order. The plasma energy and colour can be far off if the moments are false.", "The lowest plasmon is taken as the first energy at which ε₁ rises through zero with an ε₂ under 2, or under 5 if that zero is sharp. The strongest peak of energy loss can lie far higher. Over 8 eV ε₁ often grazes zero, so the plasmon can be many eV wide, and another zero could have counted. Its energy hasn't been tested against measurement.", "The remaining notes are on the crystal's structure and ground state.", "r²SCAN can give a metal moments that are too large, or that the real one lacks, and can choose the wrong order."], "values": {"unscreened_plasma_energy_of_free_electrons_eV": 4.89, "least_unscreened_plasma_energy_over_polarisations_eV": 4.56, "polarisation_of_plasmon_and_onset": "along c", "lowest_plasmon_eV": 8.93, "interband_onset_eV": null, "reflectance_percent": {"450 nm": 58, "550 nm": 60, "633 nm": 64, "650 nm": 64}, "permittivity_at_633_nm": {"ε1": -7.2, "ε2": 26}, "interband_ε2": {"0.5 eV": 30, "0.75 eV": 27, "1 eV": 24, "1.25 eV": 27, "1.5 eV": 34, "2 eV": 25, "3 eV": 11, "5 eV": 4.9}, "plasmonic_quality_−ε1/ε2_at_633_nm": 0.27, "colour_CIELAB": {"L*": 82, "a*": 1, "b*": 3, "C*": 3}, "sunlight_absorbed_by_an_opaque_piece_percent": 39, "daylight_through_a_10_nm_film_percent": 20, "width_of_hyperbolic_range_eV": 0.0, "absorption_of_a_small_sphere_in_water_um2_per_um3": {"400 to 700 nm": 16, "700 to 1350 nm": 4.4}, "mean_interband_ε2_from_800_to_2500_nm": 28}, "structure": {"cell": {"a": 3.999, "c": 7.294}, "sites": [["Mn", "1a", 0, 0, 0], ["Pd", "1c", 0.5, 0.5, 0], ["Pd", "4i", 0, 0.5, 0.2625], ["Sb", "1d", 0.5, 0.5, 0.5]], "relaxed_in": "r²SCAN", "starting_structure": "a calculated one from the Open Quantum Materials Database"}, "ground_state": {"method": "r²SCAN", "program": "dft", "energy_above_hull_meV_per_atom": 8, "magnetic_order": "ferromagnetic"}, "notes_on_the_results": {"notes": ["The free electrons' plasma energy is 4.89 eV (4.6 across c and 5.5 along c). The plasmon is given for light polarised along c, where the crystal conducts best. That polarisation's ε₁ first rises through zero at 1.13 eV, but with an ε₂ of 19 that is too damped to count as a plasmon. The lowest zero that is sharp, or has little loss, is the plasmon at 8.93 eV.", "Up to 8 eV, the mean ε₂ of the transitions between bands has a local peak of 35 at 1.6 eV. For light polarised along c, the ε₂ of the transitions between bands is already over 1 at 0.3 eV, the lowest energy that is looked at, so no onset is given. A clear window, in which it stays under 1 just above the plasmon, is looked for only where the plasmon lies under 5 eV.", "At 633 nm, depending on the polarisation, it reflects 65% across c and 62% along c, a contrast of 3 points.", "The absorption of a small sphere of it in water has no strong, clear peak between 0.5 and 5 eV, but rises to 101 μm² per μm³ by 5 eV. The sphere's plasmon needs ε₁ near −3.5 and a small ε₂.", "From 1.59 eV to 1.89 eV, ε₁ is negative for one polarisation and positive for another, and that is the widest of several such stretches. But to count as hyperbolic it has to be larger in size than ε₂ in both, and no such range is 0.05 eV wide. Within that stretch it comes nearest at 1.69 eV, where ε is −5.3 + 35i across c and 5.1 + 33i along c."]}, "run_times": {"this_property": ["r²SCAN single point with independent-particle optics (7 atoms, 800 k-points, 400-point k-mesh for the optics, 129 bands, k·p interpolation between the k-points, spin-polarised): 2.8 min on 4 vCPUs (AMD EPYC)."]}}